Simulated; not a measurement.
{"material": "amorphous Hf₉₀Al₅La₅ oxide", "nominal_atomic_percent": {"Al": 1.69, "Hf": 30.51, "La": 1.69, "O": 66.1}, "how_its_cells_were_made": "The learned potential PET-MAD-S 1.6 cooled 6 melts of about 99 atoms (starting temperature 4300 to 4500 K) at 94 to 99 K/ps, with its pressure corrected to DFT's, to 45% of their starting temperature, and then to 300 K in a few ps. VASP, in r²SCAN+rVV10 without spin, then relaxed each glass's atoms and volume at 0 K. Springs kept the hot anions from pairing. So fast a quench leaves more disorder than a real glass has, and the composition may really crystallise or unmix.", "cell": "Number 5 of 6. One cell's values scatter about the glass's.", "atoms_in_the_cell": {"Al": 2, "Hf": 30, "La": 2, "O": 66}, "structure": {"method": "A learned potential's quench, last relaxed in r²SCAN+rVV10 by our DFT code.", "cubic_cell_side_angstrom": 10.724, "positions_angstrom": {"Al": [[0.74, 5.44, 4.36], [6.46, 7.16, 9.23]], "Hf": [[8.51, 5.17, 8.36], [3.8, 8.8, 4.68], [6.3, 2.82, 2.87], [3.35, 3.57, 9.0], [0.35, 5.27, 0.56], [8.49, 8.19, 0.59], [6.2, 6.82, 6.16], [9.02, 8.8, 8.06], [9.09, 8.02, 5.08], [3.18, 4.39, 2.09], [1.08, 1.5, 8.08], [0.7, 7.78, 2.39], [1.5, 9.04, 7.54], [0.02, 2.71, 2.64], [5.32, 7.65, 1.46], [9.09, 3.16, 5.57], [2.92, 0.02, 2.47], [0.4, 0.42, 5.31], [10.54, 0.03, 0.02], [5.91, 3.0, 6.66], [6.1, 4.05, 10.6], [3.35, 2.12, 4.83], [6.34, 0.3, 5.0], [8.23, 5.53, 2.75], [6.45, 0.18, 0.65], [5.46, 9.9, 7.86], [3.31, 10.55, 10.13], [8.93, 10.56, 2.99], [0.92, 5.37, 7.88], [3.5, 5.13, 5.89]], "La": [[3.24, 6.9, 9.84], [8.26, 1.62, 8.6]], "O": [[7.55, 10.12, 7.92], [1.54, 5.79, 5.88], [3.45, 9.51, 8.29], [1.48, 3.44, 7.95], [9.74, 1.47, 4.19], [3.87, 8.73, 0.33], [7.56, 9.6, 1.81], [9.67, 4.19, 1.8], [5.43, 7.86, 7.99], [4.06, 3.89, 0.18], [4.39, 0.38, 1.22], [10.4, 1.64, 9.52], [1.7, 1.35, 3.57], [1.43, 3.53, 1.46], [10.65, 3.89, 4.35], [10.64, 10.38, 7.21], [5.37, 0.18, 9.61], [7.81, 3.63, 7.16], [7.24, 7.02, 1.82], [10.27, 6.76, 3.96], [7.87, 3.77, 3.95], [1.92, 4.93, 9.96], [4.95, 8.71, 3.05], [4.07, 0.2, 4.25], [10.34, 8.01, 6.71], [10.24, 5.39, 9.44], [9.64, 6.65, 1.41], [8.27, 7.2, 9.3], [1.48, 5.8, 2.77], [6.53, 8.56, 10.52], [1.35, 10.34, 9.22], [9.96, 1.15, 1.69], [10.39, 9.55, 4.19], [1.28, 7.15, 0.62], [4.24, 2.8, 2.69], [7.05, 0.94, 3.09], [2.87, 1.65, 9.21], [6.69, 5.85, 7.9], [8.26, 0.35, 10.5], [5.5, 9.23, 5.79], [7.94, 9.72, 4.64], [3.29, 5.36, 7.87], [2.28, 8.9, 3.04], [5.64, 6.1, 10.36], [6.66, 4.55, 1.84], [10.05, 9.25, 1.66], [5.46, 2.31, 4.73], [3.79, 3.16, 6.57], [6.41, 2.22, 0.85], [1.73, 0.11, 0.89], [2.81, 4.08, 4.26], [7.63, 6.6, 4.51], [4.07, 6.15, 1.83], [2.05, 1.21, 6.2], [2.09, 9.32, 5.69], [1.49, 7.28, 8.38], [10.28, 1.97, 6.67], [5.37, 0.9, 6.82], [9.84, 9.07, 9.86], [5.58, 4.87, 5.77], [7.89, 7.81, 6.69], [7.93, 3.89, 9.76], [7.58, 1.64, 5.92], [4.2, 6.98, 5.41], [9.88, 4.91, 6.85], [5.42, 3.28, 8.7]]}}, "density": {"method": "The volume that VASP's r²SCAN+rVV10 gave after the learned potential's quench.", "known_error": "It was 4% from the measured density (root mean square) in 45 oxide glasses and dense films.", "g_per_cm3": 9.08}, "thermal_conductivity": {"method": "Calculated by the harmonic theory of Allen and Feldman, in r²SCAN+rVV10 without spin, by our plane-wave PAW DFT code. That relaxed the cell's atoms again at its volume, to 0.003 eV/Å, and found its force constants by perturbation theory, at 500 eV and Γ. They were interpolated to 4×4×4 wavevectors, with the long-ranged forces of the Born charges. A mode's diffusivity sums its couplings to the others by the heat flux, and we gave that sum's delta function a Gaussian's standard deviation of 1.1 meV, which is four spacings of the lower half of the modes. The modes have Bose–Einstein statistics, and the structure is frozen at every temperature. Anharmonicity, the long free paths of sound waves, any electrons' heat and a film's interfaces are left out.", "known_error": "It usually reads low, and it failed its check on films. For about 55 bulk oxide glasses at room temperature, it gave a median 0.8 of the measured value, and 0.65 to 1.1 for eight in ten. About a quarter of those were measured as diffusivities, which we multiplied by our own heat capacities. For 19 oxide and nitride films the median was 0.8 too, but that range was 0.5 to 1.6, and it predicted the changes between one laboratory's films no better than assuming none. In–Zn and In–Ga–Zn oxides read 0.45 to 0.75, and no oxide of Hf or Zr could be checked. Other temperatures are nearly unchecked, and the cold values can be much lower still, as Si₃N₄'s was at 100 K.", "at_300_k_w_per_m_k": 0.86, "along_x_y_and_z_at_300_k_w_per_m_k": [0.877, 0.843, 0.859], "by_temperature_w_per_m_k": {"100 K": 0.418, "150 K": 0.579, "200 K": 0.703, "250 K": 0.794, "300 K": 0.86, "400 K": 0.942, "500 K": 0.988, "600 K": 1.02}}, "dielectric_response": {"method": "Perturbation theory in r²SCAN+rVV10 by our DFT code, on a shifted 2×2×2 mesh, with the ions' part from the harmonic modes at Γ. One soft mode can dominate that part in a cell.", "known_error": "These weren't themselves checked against measurements. In 356 oxide cells both constants were a median 2% above those of a method in VASP, whose static constant erred by about 25% against measured oxides. That one was 1.6 to 1.8 times too high for five of nine films with much La or Zr, and only 0.4 to 0.6 of the four highest measured constants, those of Nb₂O₅, SrTa₂O₆, LaLuO₃ and a bismuth borate.", "electronic_dielectric_constant": 4.33, "static_dielectric_constant": 20.4, "mean_born_charges_e": {"Al": 2.91, "Hf": 4.98, "La": 4.22, "O": -2.48}}, "run_times": ["r²SCAN+rVV10 relaxation, perturbation theory with a field and Allen–Feldman sums in our DFT code (100 atoms): 881 s on 16 vCPUs (AMD EPYC)."]}